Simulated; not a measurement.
{"formula": "SrLaPd4In2", "space_group": "P-6m2", "property": "electric field gradients and quadrupole couplings", "method": {"name": "r²SCAN", "program": "our DFT code", "known_error": "In our tests on 74 crystals, 83 quadrupole couplings of various elements lay typically 10% from the measured ones, and within 25% four times in five, though small ones can be far off."}, "notes": ["The gradients are for atoms at rest. Vzz is the tensor's principal value of largest size. A coupling is the size of eQVzz/h, for the isotope's tabulated quadrupole moment Q (Stone, IAEA, INDC(NDS)-0833, 2021). A site's number counts its element's sites in the structure's order.", "Spin–orbit coupling is left out, which can move the gradients at and beside In. In our tests it moved some heavy elements' by next to nothing, and Bi's in Bi₂Se₃ by over half."], "caution": "Some of these results are doubtful; see the notes after them.", "values": {"sites": {"Sr": {"Vzz_1e21_V_per_m2": -5.89, "asymmetry": 0.0, "isotope": "87Sr", "quadrupole_coupling_size_MHz": 43.5, "highest_NQR_line_MHz": 7.24}, "La": {"Vzz_1e21_V_per_m2": -7.44, "asymmetry": 0.0, "isotope": "139La", "quadrupole_coupling_size_MHz": 37.1, "highest_NQR_line_MHz": 7.94}, "Pd1": {"Vzz_1e21_V_per_m2": 3.29, "asymmetry": 0.0, "isotope": "105Pd", "quadrupole_coupling_size_MHz": 52.6, "highest_NQR_line_MHz": 15.8}, "Pd2": {"Vzz_1e21_V_per_m2": 9.06, "asymmetry": 0.0, "isotope": "105Pd", "quadrupole_coupling_size_MHz": 145, "highest_NQR_line_MHz": 43.4}, "In": {"Vzz_1e21_V_per_m2": 19.5, "asymmetry": 0.0, "Vzz_axis": "along c", "isotope": "115In", "quadrupole_coupling_size_MHz": 364, "highest_NQR_line_MHz": 60.6}}}, "structure": {"cell": {"a": 4.639, "c": 9.778}, "sites": [["Sr", "1a", 0, 0, 0], ["La", "1d", "1/3", "2/3", 0.5], ["Pd", "2g", 0, 0, 0.3288], ["Pd", "2h", "1/3", "2/3", 0.1974], ["In", "2i", "2/3", "1/3", 0.2536]], "relaxed_in": "r²SCAN", "starting_structure": "a calculated one from the Open Quantum Materials Database"}, "ground_state": {"method": "r²SCAN", "program": "our DFT code", "energy_above_hull_meV_per_atom": 14, "magnetic_order": "none"}, "notes_on_the_results": {"notes": ["By Löwdin's projections, In's p orbital along the axis of Vzz holds 0.61 electrons, and the two across it 0.78 each on average. These counts move charge from anions to cations, so they compare only between sites with like neighbours, and to about 0.03 electron. In our tests an imbalance of under 0.2 electron followed the gradient poorly.", "The gradient at Pd1 and Pd2 is what is left of large parts that cancel. In our repeats of gradients over 0.3 × 10²¹ V/m² that passed our other checks, our DFT code's and VASP's sizes differed by over a quarter at 3 of 36 sites of Pd and 12 of 55 of Pt.", "At Sr, La, Pd1 and Pd2, a coarser mesh of k-points may change the gradient by up to a quarter, or by 0.04 × 10²¹ V/m² where it is small."]}, "run_times": {"this_property": ["Our DFT code, r²SCAN single point with electric field gradients (8 atoms, 2,700 k-points): 20 s on 16 vCPUs (AMD EPYC).", "Our DFT code, r²SCAN single point with electric field gradients (8 atoms, 1,372 k-points): 48 s on 4 vCPUs (AMD EPYC).", "Our DFT code, r²SCAN single point (8 atoms, 605 k-points): 32 s on 4 vCPUs (AMD EPYC).", "Together these used 11 vCPU-minutes."]}}